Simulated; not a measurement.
{"formula": "NaLiAg2I4", "space_group": "I-4", "property": "spin–orbit splittings at the band edges", "method": {"name": "r²SCAN with spin–orbit coupling", "program": "dft", "known_error": "In our tests on 11 semiconductors with no atom heavier than tellurium, r²SCAN's split-off energies were typically 5% under the measured ones (in Carrier and Wei, arXiv:cond-mat/0403409), while its gaps are usually too narrow, and its spin splittings have had only one test against measurement (Sakano et al., arXiv:1205.3005)."}, "notes": ["The bands, and so the gap, were made self-consistent with spin–orbit coupling, with no atom moved.", "The remaining notes are on the crystal's structure and ground state.", "r²SCAN+rVV10 puts Cu's and Ag's filled d levels too high, so such a compound's gap is typically 1 to 2 eV too narrow, and can close.", "With spin–orbit coupling a gap in r²SCAN+rVV10 is usually too narrow, so it needn't be nearer the real one than the gap without."], "values": {"r²SCAN_gap_without_the_coupling_eV": 3.03, "r²SCAN_gap_with_the_coupling_eV": 2.8, "valence_top_at": "Γ", "conduction_bottom_at": "Γ", "valence_split_off_energy_eV": 0.62, "valence_spin_splitting_meV": 0, "valence_spin_splitting_coefficient_α_eV_Å": "under 0.05", "conduction_spin_splitting_meV": 0, "conduction_spin_splitting_coefficient_α_eV_Å": "under 0.05"}, "structure": {"cell": {"a": 6.576, "c": 13.238}, "sites": [["Na", "2a", 0, 0, 0], ["Li", "2c", 0, 0.5, 0.25], ["Ag", "2b", 0, 0, 0.5], ["Ag", "2d", 0, 0.5, 0.75], ["I", "8g", 0.2325, 0.2442, 0.3669]], "relaxed_in": "r²SCAN+rVV10", "starting_structure": "a calculated one from the Alexandria database"}, "ground_state": {"method": "r²SCAN+rVV10", "program": "dft", "energy_above_hull_meV_per_atom": 50, "magnetic_order": "none"}, "notes_on_the_results": {"notes": ["Without the coupling, the valence edge at Γ has three levels within 2.0 meV. With it, the second pair of levels there lies 8.9 meV lower than the first, and the third 623 meV lower. That fits one threefold level which the crystal field has split, with a split-off energy of 619 meV, though the levels' orbitals weren't examined.", "Without the coupling, the conduction edge isn't a threefold level that lies clear of the other bands, so it gets no split-off energy.", "Spins at the valence edge: the band's two branches lie within 1 meV of each other. Near Γ they have no splitting that is linear in k, or one with a coefficient under 0.05 eV Å. The fit gives about 0.030, which is too small to be resolved here.", "Spins at the conduction edge: the band's two branches lie within 1 meV of each other. Near Γ they have no splitting that is linear in k, or one with a coefficient under 0.05 eV Å. The fit gives about 0.005, which is too small to be resolved here."]}, "run_times": {"this_property": ["r²SCAN single point, 2 runs (8 atoms): 9 s (32 k-points) and 18 s (128 k-points) on 4 vCPUs (Intel Xeon).", "r²SCAN single point with band energies, 2 runs (8 atoms, 32 k-points): 10 s (bands at 3 k-points) and 26 s (bands at 49 k-points) on 4 vCPUs (Intel Xeon).", "r²SCAN+SOC single point with band energies (8 atoms, 32 k-points, with a search for the band edges over many further k-points): 45 s on 16 vCPUs (Intel Xeon).", "Together these used 16 vCPU-minutes."]}}